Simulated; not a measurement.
{"property": "hyperfine couplings of a paramagnetic defect, as ESR and ENDOR would see them", "host": "SiGe, ordered as zinc blende (the real alloy is random)", "formula": "SiGe", "defect": "an interstitial Ge", "symbol": "Ge_i", "charge": 1, "spin_S": "1/2", "method": "Every coupling is calculated by DFT, and not measured, in the plane-wave PAW program VASP 6.6.1 (a patched build), with the tensors as in Szász, Hornos, Marsman and Gali (Phys. Rev. B 88, 075202). Each is under its method's name: the screened hybrid HSE06; DD-PBE0, an unscreened hybrid with a share of 1/ε∞ = 0.081 of exact exchange (with ε∞ from HSE06 in our DFT code); the meta-GGA r²SCAN; or the GGA PBEsol. With less exact exchange a trapped carrier tends to spread further. The cell has 216 sites, on r²SCAN's lattice from our DFT code, with the Γ point alone, a cutoff of 280 eV and the PAW files Ge_GW and Si_GW. The starting structure and the spin came from an earlier search over sites, shapes and spins, in r²SCAN and HSE06 in our DFT code. HSE06 relaxed it at that spin, aiming at forces under 0.05 eV/Å. Each method was then made self-consistent at that one structure and spin, from HSE06's orbitals. To show the one k-point's error, which is probably smaller in the hybrids, PBEsol was also run on a 2×2×2 Monkhorst–Pack mesh. It leaves out the frozen core's polarisation at Ge and Si. No quadrupole coupling is given for Ge, as the field gradient there depends too much on the PAW file or on spin–orbit coupling. The calculation is scalar-relativistic, with no spin–orbit coupling, and so has no g shift and no orbital term. It has no vibrations either. Nuclear spins, moments and abundances are from EasySpin's table, after Stone (IAEA INDC(NDS)-0658 and 0650).", "lab_check": "For nuclei other than transition-metal guests' own, the method passed its check against 73 measured couplings of 45 centres: HSE06's median error in a coupling's size was 7%, with 65 within 30%. DD-PBE0's was 7%, r²SCAN's 10% and PBEsol's 19%. HSE06's median error in 16 measured quadrupole couplings' sizes was 8%, and 58 of 71 centres had the point group of their source's model. Signs weren't checked, and many of the measured values were read from abstracts or from others' tables. Another 8 measured centres have no finished calculation.", "known_error": "In tests in HSE06 on a few centres, the largest coupling of the atom with the most spin changed by up to 7% in a cell twice as large (5 centres, in SiC, AlN, Si₃N₄ and HfO₂), by up to 3% with a higher cutoff and finer grids (9 centres), and by under 1% when relaxed further (10). In the first two of those tests, weaker couplings changed by up to 11% and 6%. All of those were at the Γ point. For five more centres in smaller cells of InGaZnO₄, In₂O₃ and ZnO, three of them at a mean-value point, the higher cutoff and finer grids changed none by over 4%. In narrower gaps the spin reaches further, and the errors are larger: for Se⁺ in Si, in PBEsol, 512 sites on a mesh changed the nearest Si's coupling by about 20%, and a weaker one by over a factor of two. Each PAW file was tested on a few small radicals or free ions, against all-electron X2C in PySCF in the same functional, with the coupling's operator by our own code. Each isotope below has VASP's error in a for the worst test with s-like spin, and for the worst with pure p or d spin, whose a comes from polarisation alone, where there was such a test. Those errors are percentages of the all-electron HSE06 value, and a positive one lies on the side away from zero. With p or d spin, much of r²SCAN's and PBEsol's difference from HSE06 in a is this error in the core's treatment, so b and the atoms' spins compare the functionals more fairly. The field gradients weren't tested in that way. Quadrupole couplings of B, Zn, Ga, Ge and In may be somewhat off. Searching 47 defects again, with three times the random moves, found a state that was over 0.1 eV lower at 5 of their 154 stable charges (3%), all in oxides.", "definitions": "Couplings are for H = S·A·I, with the state's whole spin S, and include the sign of the isotope's magnetic moment. The isotropic part a is the contact term. The axial part b is half of the dipolar principal value of largest size, so an axial tensor has a + 2b along its axis and a − b across it. At g = 2, 28.0 MHz splits a line by 1 mT. Vzz is the electric field gradient's principal value of largest size, and η is |Vxx − Vyy|/|Vzz|. In the methods other than HSE06, b and Vzz are from the principal values whose axes lie nearest to HSE06's. An atom's spin is the net spin, in electrons, of all the space that is nearer to it than to any other atom, so a vacancy's is shared among its neighbours. The parts by angular momentum are those within its PAW sphere, which misses much of a diffuse orbital and can take in some of a neighbour's. Places are in Å from the defect's middle. They and the axes are in the Cartesian frame of the primitive cell below. A small v is a vacancy.", "notes": ["In the search this charge was never the lowest, at any Fermi level in the gap, so it would be seen only out of equilibrium, as after light or irradiation."], "structure_in_HSE06": {"in_words": "One Si lies between the sites, with 3 Si at 2.44 to 2.84 Å and 4 Ge at 2.47 to 2.62 Å. One Ge lies on a 4-fold site of Si, with 4 Ge at 2.44 to 2.60 Å and 1 Si at 2.47 Å. Those two atoms are 2.47 Å apart.", "atoms_as_element_x_y_z_spin": ["Si -0.58 0.93 -0.58 0.31", "Ge 0.58 -0.93 0.58 0.04", "Ge 2.02 -2.26 2.02 0.01", "Si -2.40 2.10 0.54 0.04", "Si 0.54 2.10 -2.40 0.04", "Ge -0.91 -2.23 -0.91 0.03", "Ge -0.91 0.68 1.97 0.02", "Ge 1.98 0.67 -0.91 0.02", "Ge -0.89 3.51 -0.90 0.03", "Si -2.23 -0.69 -2.23 0.01", "Ge -0.88 0.65 -3.73 0.02", "Ge -3.73 0.65 -0.88 0.02"]}, "spin_on_all_atoms_by_element": {"HSE06": {"Ge": 0.36, "Si": 0.64}, "DD-PBE0": {"Ge": 0.38, "Si": 0.62}, "r²SCAN": {"Ge": 0.34, "Si": 0.66}, "PBEsol": {"Ge": 0.41, "Si": 0.59}, "PBEsol on the mesh": {"Ge": 0.37, "Si": 0.63}}, "isotopes": {"²⁹Si": {"I": "1/2", "γ/2π_MHz/T": -8.465, "natural_abundance_percent": 4.6832, "tests_on_radicals": {"with s-like spin": {"all_electron_a_in_HSE06_MHz": -416, "VASP's_error_percent": {"HSE06": 1, "r²SCAN": -5, "PBEsol": 2}}, "with pure p spin": {"all_electron_a_in_HSE06_MHz": -145, "VASP's_error_percent": {"HSE06": 3, "r²SCAN": -15, "PBEsol": 8}}, "VASP's_error_in_b_in_HSE06_percent": -1}}, "⁷³Ge": {"I": "9/2", "γ/2π_MHz/T": -1.49, "Q_barn": -0.19, "natural_abundance_percent": 7.73, "tests_on_radicals": {"with s-like spin": {"all_electron_a_in_HSE06_MHz": -209, "VASP's_error_percent": {"HSE06": 1, "r²SCAN": -2, "PBEsol": 1}}, "with pure p spin": {"all_electron_a_in_HSE06_MHz": -60.2, "VASP's_error_percent": {"HSE06": -3, "r²SCAN": -14, "PBEsol": 0}}, "VASP's_error_in_b_in_HSE06_percent": 1}}}, "about_the_shells": "No symmetry was imposed on the runs. The approximate point group has those of the crystal's operations that keep the nearby atoms within 0.07 Å (0.2 Å in a flexible network, if its bonds match), and the main spins and their couplings within 15%, in HSE06 or on a mesh if one was run. Spins and tensors are averaged over it, since the supercell and its k-point often have less symmetry than the defect. Where they split like nuclei by more than that, the group found is too low. A shell is the nuclei of one element that lie about as far from the defect's middle and whose principal values match within about 5% of the largest, by symmetry or by chance. Its values are their mean, and its place, neighbours and axis are those of one of them. Only the defect's own atoms, those with the most spin and the most strongly coupled are given, and none that lies nearly as close to the defect's image in the next cell. The values are for one frozen structure, whose spin can be gathered on fewer atoms than ESR finds. A real centre that hops or tunnels between like distortions shows their average, and one on another of the host's sites may differ.", "approximate_point_group": "Cs", "shells": [{"nucleus": "²⁹Si", "count": 1, "role": "the defect's own and the one with the most spin in HSE06", "place_Å": "-0.58 0.93 -0.58", "neighbours": "2 Si at 2.44 Å and 4 Ge at 2.47 to 2.62 Å", "spin_on_each_atom": {"HSE06": 0.31, "DD-PBE0": 0.275, "r²SCAN": 0.301, "PBEsol": 0.227, "PBEsol on the mesh": 0.243}, "spin_in_its_sphere_in_HSE06": {"s": 0.014, "p": 0.11, "d": 0.006}, "isotropic_a_MHz": {"HSE06": -110, "DD-PBE0": -89.7, "r²SCAN": -124, "PBEsol": -80.8, "PBEsol on the mesh": -94.2}, "axial_b_MHz": {"HSE06": -37.2, "DD-PBE0": -32.7, "r²SCAN": -36.5, "PBEsol": -26.3, "PBEsol on the mesh": -29.0}, "principal_values_in_HSE06_MHz": [-184, -72.7, -72.5], "axis_of_b_in_HSE06": "0.56 0.62 0.56"}, {"nucleus": "⁷³Ge", "count": 1, "role": "the defect's own", "place_Å": "0.58 -0.93 0.58", "from_the_nearest_atom_with_the_most_spin_Å": 2.47, "neighbours": "4 Ge at 2.44 to 2.60 Å and 1 Si at 2.47 Å", "spin_on_each_atom": {"HSE06": 0.042, "DD-PBE0": 0.04, "r²SCAN": 0.042, "PBEsol": 0.037, "PBEsol on the mesh": 0.039}, "spin_in_its_sphere_in_HSE06": {"s": 0.009, "p": 0.014, "d": 0.002}, "isotropic_a_MHz": {"HSE06": -33.1, "DD-PBE0": -33.3, "r²SCAN": -36.0, "PBEsol": -33.8, "PBEsol on the mesh": -30.1}, "axial_b_MHz": {"HSE06": -1.61, "DD-PBE0": -1.49, "r²SCAN": -1.41, "PBEsol": -1.36, "PBEsol on the mesh": -1.43}, "principal_values_in_HSE06_MHz": [-36.4, -31.7, -31.3], "axis_of_b_in_HSE06": "0.06 1.00 0.06"}, {"nucleus": "²⁹Si", "count": 1, "place_Å": "-2.31 4.84 -2.31", "from_the_nearest_atom_with_the_most_spin_Å": 4.62, "neighbours": "4 Ge at 2.40 to 2.41 Å", "spin_on_each_atom": {"HSE06": 0.034, "DD-PBE0": 0.032, "r²SCAN": 0.036, "PBEsol": 0.029, "PBEsol on the mesh": 0.029}, "spin_in_its_sphere_in_HSE06": {"s": 0.008, "p": 0.011}, "isotropic_a_MHz": {"HSE06": -68.6, "DD-PBE0": -68.1, "r²SCAN": -72.9, "PBEsol": -67.9, "PBEsol on the mesh": -61.6}, "axial_b_MHz": {"HSE06": -3.19, "DD-PBE0": -2.85, "r²SCAN": -3.19, "PBEsol": -2.38, "PBEsol on the mesh": -2.65}, "principal_values_in_HSE06_MHz": [-75.0, -65.5, -65.3], "axis_of_b_in_HSE06": "-0.57 0.60 -0.57"}, {"nucleus": "²⁹Si", "count": 2, "place_Å": "3.30 -0.78 -2.32", "from_the_nearest_atom_with_the_most_spin_Å": 4.58, "neighbours": "4 Ge at 2.40 to 2.41 Å", "spin_on_each_atom": {"HSE06": 0.027, "DD-PBE0": 0.026, "r²SCAN": 0.029, "PBEsol": 0.024, "PBEsol on the mesh": 0.024}, "spin_in_its_sphere_in_HSE06": {"s": 0.006, "p": 0.008}, "isotropic_a_MHz": {"HSE06": -59.4, "DD-PBE0": -59.0, "r²SCAN": -63.3, "PBEsol": -58.9, "PBEsol on the mesh": -55.6}, "axial_b_MHz": {"HSE06": -2.47, "DD-PBE0": -2.23, "r²SCAN": -2.48, "PBEsol": -1.89, "PBEsol on the mesh": -2.05}, "principal_values_in_HSE06_MHz": [-64.3, -57.0, -56.8], "axis_of_b_in_HSE06": "0.62 -0.54 -0.57"}, {"nucleus": "²⁹Si", "count": 1, "place_Å": "-2.23 -0.69 -2.23", "from_the_nearest_atom_with_the_most_spin_Å": 2.84, "neighbours": "4 Ge at 2.42 to 2.44 Å", "spin_on_each_atom": {"HSE06": 0.011, "DD-PBE0": 0.01, "r²SCAN": 0.01, "PBEsol": 0.01, "PBEsol on the mesh": 0.013}, "spin_in_its_sphere_in_HSE06": {"s": 0.006, "p": -0.002, "d": 0.002}, "isotropic_a_MHz": {"HSE06": -59.6, "DD-PBE0": -58.3, "r²SCAN": -60.1, "PBEsol": -59.9, "PBEsol on the mesh": -64.5}, "axial_b_MHz": {"HSE06": 0.59, "DD-PBE0": 0.37, "r²SCAN": 0.87, "PBEsol": 0.13, "PBEsol on the mesh": 0.14}, "principal_values_in_HSE06_MHz": [-60.2, -60.1, -58.4], "axis_of_b_in_HSE06": "0.58 0.58 0.58"}, {"nucleus": "²⁹Si", "count": 2, "place_Å": "-2.40 2.10 0.54", "from_the_nearest_atom_with_the_most_spin_Å": 2.44, "neighbours": "4 Ge at 2.40 to 2.51 Å and 1 Si at 2.44 Å", "spin_on_each_atom": {"HSE06": 0.038, "DD-PBE0": 0.036, "r²SCAN": 0.038, "PBEsol": 0.033, "PBEsol on the mesh": 0.036}, "spin_in_its_sphere_in_HSE06": {"s": 0.005, "p": 0.007, "d": 0.003}, "isotropic_a_MHz": {"HSE06": -43.9, "DD-PBE0": -41.4, "r²SCAN": -47.6, "PBEsol": -39.4, "PBEsol on the mesh": -37.4}, "axial_b_MHz": {"HSE06": -2.12, "DD-PBE0": -2.01, "r²SCAN": -1.7, "PBEsol": -1.87, "PBEsol on the mesh": -2.06}, "principal_values_in_HSE06_MHz": [-48.1, -42.2, -41.3], "axis_of_b_in_HSE06": "0.99 0.05 0.14"}, {"nucleus": "⁷³Ge", "count": 1, "place_Å": "-0.91 -2.23 -0.91", "from_the_nearest_atom_with_the_most_spin_Å": 3.19, "neighbours": "3 Si at 2.39 to 2.42 Å and 1 Ge at 2.48 Å", "spin_on_each_atom": {"HSE06": 0.029, "DD-PBE0": 0.029, "r²SCAN": 0.028, "PBEsol": 0.029, "PBEsol on the mesh": 0.027}, "spin_in_its_sphere_in_HSE06": {"s": 0.005, "p": 0.009, "d": 0.002}, "isotropic_a_MHz": {"HSE06": -19.1, "DD-PBE0": -18.3, "r²SCAN": -18.8, "PBEsol": -15.4, "PBEsol on the mesh": -15.7}, "axial_b_MHz": {"HSE06": -1.22, "DD-PBE0": -1.2, "r²SCAN": -1.19, "PBEsol": -1.17, "PBEsol on the mesh": -1.04}, "principal_values_in_HSE06_MHz": [-21.5, -18.1, -17.7], "axis_of_b_in_HSE06": "0.59 0.56 0.59"}, {"nucleus": "⁷³Ge", "count": 2, "place_Å": "-0.88 0.65 -3.73", "from_the_nearest_atom_with_the_most_spin_Å": 3.18, "neighbours": "4 Si at 2.40 to 2.43 Å", "spin_on_each_atom": {"HSE06": 0.017, "DD-PBE0": 0.018, "r²SCAN": 0.015, "PBEsol": 0.018, "PBEsol on the mesh": 0.017}, "spin_in_its_sphere_in_HSE06": {"s": 0.004, "p": 0.003, "d": 0.002}, "isotropic_a_MHz": {"HSE06": -14.2, "DD-PBE0": -13.9, "r²SCAN": -14.0, "PBEsol": -12.3, "PBEsol on the mesh": -11.9}, "axial_b_MHz": {"HSE06": -0.61, "DD-PBE0": -0.59, "r²SCAN": -0.58, "PBEsol": -0.58, "PBEsol on the mesh": -0.49}, "principal_values_in_HSE06_MHz": [-15.5, -13.8, -13.5], "axis_of_b_in_HSE06": "0.65 0.61 0.45"}], "agreement_between_methods": {"about": "Each is against HSE06. The overlap is 1 − Σ|s − s′|/Σ(|s| + |s′|) over all atoms, and is 1 where their spins are the same. The counts and the mean are over the shells above that have a principal value of 5 MHz or more in HSE06, and the mean is of the changes' sizes, in the principal value whose axis lies nearest to that of HSE06's largest.", "DD-PBE0": {"overlap_of_the_atoms'_spins": 0.95, "shells_with_the_same_sign_of_a": "8 of 8", "same_strongest_shell": true, "mean_change_in_the_largest_principal_value_percent": 4}, "r²SCAN": {"overlap_of_the_atoms'_spins": 0.97, "shells_with_the_same_sign_of_a": "8 of 8", "same_strongest_shell": true, "mean_change_in_the_largest_principal_value_percent": 5}, "PBEsol": {"overlap_of_the_atoms'_spins": 0.89, "shells_with_the_same_sign_of_a": "8 of 8", "same_strongest_shell": true, "mean_change_in_the_largest_principal_value_percent": 9}}, "host_crystal": {"space_group": "F-43m", "primitive_cell_Å": ["2.7734 -2.7734 0.0000", "-2.7734 0.0000 -2.7734", "2.7734 2.7734 0.0000"], "supercell_matrix": [[3, 6, 3], [3, 0, 3], [3, 0, -3]], "nearest_image_Å": 16.6}, "run_times": ["a rough start in PBEsol or PBEsol+U, an HSE06 relaxation, and the couplings in HSE06 and then in the three other methods, and in PBEsol on a mesh, in VASP (217 atoms): 5,508 s on 32 vCPUs (AMD EPYC)."]}